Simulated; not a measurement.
{"formula": "PbO2", "space_group": "Pbcn", "property": "point defect", "of": {"defect": "interstitial Li"}, "method": {"name": "r²SCAN supercell at one k-point, searched from several starting structures in PBEsol, corrected for its size, and set against HSE06's band edges", "program": "VASP 6.6.1, with our DFT code for the band edges and the permittivity, and pydefect 0.10.1 for the correction", "known_error": "This sort of defect wasn't checked systematically, but donors' levels deeper than 0.1 eV were 0.4 eV from measured ones on average, and anion vacancies' 0.6 eV; formation energies were 0.5 eV off for Schottky and Frenkel pairs, nearly all in halides, and a like calculation of neutral oxygen vacancies was 0.8 eV off; those tests had no host whose gap r²SCAN closes."}, "notes": ["Charges from +1 to −1 were calculated, in a supercell of 48 atoms whose images lie 9.5 Å apart. There, at one mean-value k-point, away from Γ, VASP relaxed eight defect structures with PBEsol, and then, with r²SCAN, the best at each charge that the defect held. A relaxation stops, often at its first step in the second functional, once it is predicted to gain under 4 meV more in the first or 8 meV in the second, and that gain is counted. One that runs out of steps may have up to 50 meV left. The size correction (after Kumagai and Oba) uses a static permittivity of 18 to 23 by axis, from our DFT code's perturbation theory with r²SCAN. That functional gives this crystal next to no gap, so the permittivity is a rough one, from a coarse k-mesh that avoids the points of high symmetry, and with the response to a field in HSE06.", "The values leave out spin–orbit coupling."], "caution": "Some of these results are doubtful; see the notes after them.", "structure": {"cell": {"a": 5.044, "b": 5.949, "c": 5.479}, "sites": [["Pb", "4c", 0, 0.179, 0.25], ["O", "8d", 0.2325, 0.0958, 0.5722]], "relaxed_in": "r²SCAN", "starting_structure": "a measured one from the Crystallography Open Database"}, "values": {"host_band_gap_eV": 0.2, "stable_charges": [1, 0], "further_charges_may_be_stable": true, "transition_levels": [{"charges": "+1/0", "above_valence_band_eV": null, "below_conduction_band_eV": null}], "formation_energy_with_fermi_level_at_valence_band_top_eV": {"+1": -1.86, "0": null}, "formation_energy_with_fermi_level_in_mid_gap_eV": null, "growth_for_these_energies": {"chemical_potentials_from_elements_at_0_K_eV": {"Li": -3.18}, "in_equilibrium_with": ["solid Pb₃O₄ from the Materials Project", "solid Li₂PbO₃ from the Materials Project"]}}, "ground_state": {"method": "r²SCAN", "program": "our DFT code", "energy_above_hull_meV_per_atom": 0, "magnetic_order": "none"}, "notes_on_the_results": {"notes": ["Its formation energy is below zero at every Fermi level, so either the crystal takes up this defect in bulk, or a competing phase that would limit it isn't listed.", "Aligned by the mean electrostatic potential, HSE06's valence-band top lies 0.69 eV below r²SCAN's, and its conduction-band bottom 0.46 eV below r²SCAN's, whose bands overlap by 0.03 eV with the supercell's settings. Since its bands meet or nearly do, r²SCAN's edges needn't be the same states as HSE06's, so whatever rests on them is rough. Unless it is said below, a deep level stays put while those edges move, so its depth changes by that edge's shift.", "The level (+1/0) isn't settled: at a charge of 0, no state was found that holds its electron, but with a calculated band mass of 3.9 free-electron masses that would be bound too tightly for a hydrogen-like model. It isn't known whether the defect can turn negative.", "At a charge of +1, it has 6 O at 1.95 to 2.18 Å.", "By these energies the crystal can't form from O₂ at 1000 K and 1 bar (−1.10 eV for O), so the growth that needs the least of that gas is taken, whether or not it is the best.", "These further numbers aren't settled. With a calculated band mass of 3.9 free-electron masses, a hydrogen-like model would bind the electron at a charge of 0 by roughly 0.13 eV, though it doesn't hold for so tight an orbit.", "These numbers aren't settled, and are only for information. With the Fermi level at the valence-band top, the formation energy came out at −1.78 eV or less at a charge of 0. A bound isn't a run's energy, but that of the next charge with a weakly bound carrier added. In mid-gap the formation energy came out at −1.78 eV or less.", "With so narrow a gap in r²SCAN the bands are far from parabolic, so the band mass is rough, and so is a shallow level's depth. Only the nearest neighbours are listed, so longer bonds may be left out.", "Another form of this crystal is 2 meV per atom lower, so this one may be unstable to a distortion that this supercell can't hold.", "The remaining notes are on the crystal's structure and ground state.", "The ground state's bands, in r²SCAN, touch or overlap only slightly, and that functional can close a real gap."]}, "run_times": {"this_property": ["Our DFT code, r²SCAN single point (12 atoms, 54 k-points): 4 s on 4 vCPUs (AMD EPYC 9R45).", "Our DFT code, HSE06 single point with band energies, 3 runs (12 atoms, 108 k-points, bands at 4 k-points): 75 to 94 s each on 16 vCPUs (AMD EPYC), summing to 4.3 min.", "Our DFT code, r²SCAN single point with band energies (12 atoms, 108 k-points, bands at 4 k-points): 5 s on 4 vCPUs (AMD EPYC 9R45).", "Our DFT code, r²SCAN DFPT permittivity and Born charges with their ground state, stopped by an error (12 atoms, 54 k-points): 2.1 min on 16 vCPUs (AMD EPYC).", "Our DFT code, HSE06 DFPT permittivity and Born charges with their ground state (12 atoms, 54 k-points): 6.7 min on 16 vCPUs (Intel Xeon 6975P-C).", "Our DFT code, r²SCAN DFPT Γ-point phonons with their ground state (12 atoms, 54 k-points): 12 min on 16 vCPUs (Intel Xeon).", "pydefect, finite-size charge corrections, 8 runs: 2 to 3 s each on 4 vCPUs (AMD EPYC), summing to 18 s.", "Its runs, timed or not, include those on the perfect crystal, and any on an element, but not those behind its hull of competing phases."]}}